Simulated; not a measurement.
{"material": "amorphous SiO₂/largely crystalline HfO₂ with an oxide layer of 75% Tm and 25% C", "family": "dipole layers between amorphous silica and largely crystalline hafnia", "design": {"dopant": "Tm", "codopant": "C", "share": 25}, "added_cations_1e14_per_cm2": {"C": 1.81, "Tm": 5.44}, "method": "Learned potentials made this structure. NEP89 quenched the two films, and PET-MAD relaxed them, and then, with every mass set to 25 u, melted the middle of the stack at 5000 K, held it at 3200 K for 4.5 ps, cooled it to 1400 K in 9 ps and then to 100 K, and relaxed it. r²SCAN in our DFT code at 500 eV (PAW, Γ point, dipole correction) then relaxed it for up to 12 steps, towards 0.12 eV/Å. Atoms tagged 0 stayed where the potentials put them, and those tagged 2 moved as one body. The undoped stacks' and crystalline oxides' values were calculated beforehand in our DFT code, with the same PAW files. A threshold shift is the vacuum step of a blank, which is the same stack with a layer of HfO₂, less this stack's. The learned potential is poor for open 4f shells, so it melted Lu in place of Tm, and only the DFT relaxation tells the two apart. There Tm is trivalent, with its 4f electrons held in the core, so their levels are left out of the gap. In trials with C alone, no chain of bonds joined the silica to the hafnia in 12 of 16 cells. The shift of such a cell is that of two separate faces with the oxide between them, and not of a bonded gate stack. About half of the carbon was free CO₂.", "check_against_measurements": "This method missed its check: for six elements, differences between mean shifts were 0.32 V off, where 0.25 was allowed and predicting no change gives 0.44. That supports a large change's direction, and not its size. The other quantities are unchecked. No measured shift was compared for C. No measured shift was compared for Tm.", "limits": "There is no silicon channel, gate metal or fixed charge, and the layer was put at the interface by hand. The potentials have no explicit long-range electrostatics. PET-MAD's energies favour large dipoles more than r²SCAN's do, so it probably exaggerates differences between layers. The slab's free faces can set its gap. The melt's height is fixed by an assumed volume for each oxide, which the added thickness mostly repeats.", "note": "This is one small glass. Its step scatters from glass to glass by 0.6 to 1.2 V, depending on the layer, so only the mean of many is a prediction. A state's shares are as our DFT code divides it among the atoms, and another division would give other shares.", "caution": "Some of these results are doubtful; see the notes after them.", "zero_of_the_shifts": "The blank only adds HfO₂ to HfO₂, which should shift nothing, yet its vacuum step lies 0.26 ± 0.05 V from that of the stack with no layer, for an unknown cause. So the zero of these shifts is unsure by about that much, and those from the blank were mostly more negative than the measured ones.", "threshold_shift_of_all_cells_V": {"mean": -0.318, "standard_error": 0.092, "cells": 124, "mean_from_the_stack_with_no_layer": -0.047}, "r2SCAN": {"vacuum_step_hafnia_less_silica_eV": -0.321, "slab_gap_eV": 3.855, "highest_filled_state_shares": {"Si": 0.0, "O": 0.95, "Hf": 0.05, "Tm": 0.0, "C": 0.0}, "lowest_empty_state_shares": {"Si": 0.0, "O": 0.42, "Hf": 0.53, "Tm": 0.04, "C": 0.0}, "threshold_shift_V": -1.159, "largest_force_left_eV_per_angstrom": 0.059, "dopants": {"C": {"effective_coordination_number": 2.95, "oxygen_bond_angstrom": 1.276, "share_of_its_oxygens_on_Si": 0.17, "share_of_its_oxygens_on_Hf": 0.33}, "Tm": {"effective_coordination_number": 4.91, "oxygen_bond_angstrom": 2.181, "share_of_its_oxygens_on_Si": 0.35, "share_of_its_oxygens_on_Hf": 0.52}}, "Si_O_Si_bridges": 44, "oxygens_on_one_Si": 8, "O_O_bonds": 0}, "structure_from_the_learned_potentials": {"cell_angstrom": [10.5, 10.5, 29.0], "elements": "Si O Si O O O O O O Si O O Si O O O Si O O O Si O O O Si O O O O O Si O Si Si Si Si Si Si O O O O O Si Si O O O Si O O Si O Si Si O O Si O Si O O O O Si O O O O O Si O O Hf O O O O O O O O Hf Hf O Hf O O Hf O O O O O O O O O Hf Hf Hf Hf Hf Hf Hf O Hf O O O O O Hf Hf Hf Hf O O O Hf O O O Hf O O O Hf O O O O O Hf Hf O O O O Hf O Hf O O Tm C Tm O O O O O O O Tm O Tm O O Tm O O O Tm C", "tags": "001010011000010001111111000001010000111000110110110101100110010001101110211221221112112121212112221212111221111211212211222211222212122112121221111111111111111111111", "positions_angstrom": [[4.132, 8.754, 5.734], [2.688, 8.373, 5.032], [9.822, 9.636, 12.25], [7.721, 10.191, 6.095], [10.061, 10.063, 13.838], [3.812, 10.216, 6.342], [1.936, 1.716, 5.852], [3.854, 3.062, 9.929], [6.625, 9.985, 10.286], [5.612, 3.394, 6.446], [0.353, 2.418, 7.942], [10.269, 0.332, 6.448], [8.254, 7.881, 8.269], [9.602, 2.726, 10.115], [8.756, 3.938, 7.704], [3.432, 5.638, 8.152], [9.342, 2.672, 8.535], [1.627, 1.586, 10.345], [3.016, 7.875, 12.024], [5.316, 3.429, 12.811], [4.339, 7.336, 11.181], [6.019, 4.544, 10.454], [4.472, 1.586, 14.565], [1.468, 6.791, 10.015], [0.407, 1.832, 6.404], [3.043, 1.366, 8.121], [9.001, 9.326, 8.252], [4.945, 4.82, 6.022], [0.233, 7.231, 5.353], [0.419, 8.514, 11.817], [9.237, 6.753, 5.792], [3.854, 7.512, 9.646], [8.638, 3.799, 6.077], [2.546, 6.866, 8.777], [3.883, 5.871, 6.597], [1.753, 7.31, 5.879], [1.477, 7.324, 11.584], [5.69, 1.989, 13.606], [6.266, 2.001, 10.107], [9.83, 2.774, 5.576], [2.514, 5.866, 5.702], [5.71, 3.415, 8.05], [0.429, 2.799, 12.36], [0.116, 0.404, 15.108], [7.04, 8.724, 5.876], [7.038, 2.181, 14.467], [0.911, 1.804, 14.996], [8.46, 1.379, 8.057], [5.438, 3.288, 9.609], [10.002, 0.465, 11.374], [4.424, 7.41, 6.622], [7.19, 8.617, 10.928], [5.634, 8.903, 5.072], [5.694, 4.768, 12.025], [0.194, 1.925, 11.073], [9.16, 6.843, 7.415], [8.917, 5.226, 5.364], [3.1, 1.618, 9.716], [7.856, 7.608, 9.816], [3.354, 1.25, 6.553], [6.888, 8.104, 7.397], [1.331, 6.119, 12.635], [7.098, 3.296, 5.78], [4.581, 2.198, 6.041], [8.854, 0.055, 7.207], [4.109, 0.516, 10.414], [5.859, 0.851, 12.432], [1.863, 7.658, 7.499], [6.922, 5.53, 12.773], [5.808, 7.934, 11.494], [5.688, 0.686, 10.839], [8.114, 7.74, 5.129], [9.037, 1.516, 23.914], [4.857, 9.436, 17.382], [6.879, 5.753, 17.494], [6.228, 1.513, 23.964], [9.038, 5.018, 23.912], [7.566, 8.487, 20.366], [1.298, 3.264, 22.152], [3.793, 8.514, 23.915], [1.352, 9.618, 18.758], [1.783, 2.89, 17.46], [10.474, 6.156, 20.085], [10.332, 10.263, 23.541], [3.409, 4.564, 18.672], [1.835, 3.405, 19.374], [3.788, 1.521, 23.91], [5.218, 6.261, 19.458], [7.665, 1.515, 22.441], [2.554, 4.343, 14.511], [3.829, 6.764, 21.955], [2.733, 8.426, 20.413], [9.044, 8.516, 23.914], [10.263, 4.77, 15.704], [2.053, 7.256, 15.462], [3.785, 5.018, 23.916], [6.227, 5.014, 23.965], [3.823, 3.271, 21.955], [5.347, 4.533, 18.155], [5.082, 6.765, 23.541], [8.788, 5.789, 16.63], [2.417, 5.016, 22.439], [8.43, 3.23, 19.532], [7.148, 6.83, 19.306], [3.261, 6.693, 19.56], [6.548, 3.265, 22.151], [10.335, 6.765, 23.536], [5.145, 7.022, 14.431], [0.868, 9.935, 16.212], [7.762, 1.43, 20.25], [6.612, 0.321, 17.342], [9.074, 3.264, 21.957], [1.342, 8.026, 17.013], [7.092, 10.202, 19.447], [7.665, 5.015, 22.44], [3.103, 10.297, 19.669], [9.077, 10.263, 21.957], [0.978, 5.015, 23.962], [6.468, 3.082, 18.759], [10.467, 0.243, 18.08], [0.978, 1.514, 23.968], [6.234, 8.516, 23.966], [6.551, 10.264, 22.149], [5.077, 3.265, 23.539], [9.101, 6.521, 18.676], [7.004, 8.156, 14.91], [6.553, 6.766, 22.154], [5.085, 10.263, 23.539], [1.301, 10.265, 22.152], [3.828, 10.262, 21.958], [9.687, 7.644, 16.434], [9.078, 6.766, 21.954], [1.968, 5.248, 20.431], [2.42, 8.516, 22.441], [2.414, 1.515, 22.442], [2.397, 1.626, 20.202], [5.007, 3.54, 16.485], [1.304, 6.767, 22.147], [10.136, 2.017, 18.786], [10.328, 3.264, 23.541], [9.052, 5.142, 13.131], [7.67, 8.515, 22.442], [0.984, 8.513, 23.964], [8.509, 3.639, 17.397], [8.086, 9.214, 16.457], [5.735, 8.027, 14.9], [10.358, 2.933, 16.638], [7.761, 5.024, 20.294], [1.229, 6.807, 18.656], [4.428, 5.836, 11.948], [9.353, 0.798, 16.159], [3.527, 0.33, 17.723], [6.686, 8.381, 17.908], [8.88, 9.777, 18.445], [6.781, 2.31, 16.536], [7.678, 5.449, 14.864], [3.152, 2.715, 15.682], [5.021, 9.001, 15.414], [3.466, 7.953, 17.849], [3.136, 6.294, 14.018], [5.109, 9.867, 19.476], [8.338, 8.969, 12.041], [10.382, 4.282, 19.548], [0.554, 4.383, 13.625], [7.934, 5.343, 13.624]]}, "structure_after_r2SCAN": {"cell_angstrom": [10.5, 10.5, 29.0], "elements": "Si O Si O O O O O O Si O O Si O O O Si O O O Si O O O Si O O O O O Si O Si Si Si Si Si Si O O O O O Si Si O O O Si O O Si O Si Si O O Si O Si O O O O Si O O O O O Si O O Hf O O O O O O O O Hf Hf O Hf O O Hf O O O O O O O O O Hf Hf Hf Hf Hf Hf Hf O Hf O O O O O Hf Hf Hf Hf O O O Hf O O O Hf O O O Hf O O O O O Hf Hf O O O O Hf O Hf O O Tm C Tm O O O O O O O Tm O Tm O O Tm O O O Tm C", "tags": "001010011000010001111111000001010000111000110110110101100110010001101110211221221112112121212112221212111221111211212211222211222212122112121221111111111111111111111", "positions_angstrom": [[4.132, 8.754, 5.734], [2.688, 8.373, 5.032], [9.708, 9.581, 12.154], [7.721, 10.191, 6.095], [9.872, 10.052, 13.723], [3.812, 10.216, 6.342], [1.936, 1.716, 5.852], [3.806, 3.041, 9.921], [6.506, 9.913, 10.207], [5.612, 3.394, 6.446], [0.353, 2.418, 7.942], [10.269, 0.332, 6.448], [8.254, 7.881, 8.269], [9.564, 2.72, 10.112], [8.756, 3.938, 7.704], [3.432, 5.638, 8.152], [9.342, 2.672, 8.535], [1.57, 1.588, 10.331], [2.892, 7.823, 12.011], [5.159, 3.382, 12.709], [4.234, 7.316, 11.18], [5.957, 4.513, 10.403], [4.217, 1.525, 14.394], [1.436, 6.739, 9.976], [0.407, 1.832, 6.404], [3.043, 1.366, 8.121], [9.001, 9.326, 8.252], [4.945, 4.82, 6.022], [0.233, 7.231, 5.353], [0.295, 8.431, 11.768], [9.237, 6.753, 5.792], [3.806, 7.555, 9.636], [8.638, 3.799, 6.077], [2.546, 6.866, 8.777], [3.883, 5.871, 6.597], [1.753, 7.31, 5.879], [1.37, 7.254, 11.547], [5.484, 1.937, 13.509], [6.196, 1.938, 10.063], [9.83, 2.774, 5.576], [2.514, 5.866, 5.702], [5.71, 3.415, 8.05], [0.292, 2.668, 12.378], [-0.155, 0.384, 15.02], [7.04, 8.724, 5.876], [6.805, 2.135, 14.397], [0.627, 1.793, 14.947], [8.46, 1.379, 8.057], [5.389, 3.243, 9.589], [9.943, 0.373, 11.233], [4.424, 7.41, 6.622], [7.077, 8.564, 10.884], [5.634, 8.903, 5.072], [5.55, 4.728, 11.95], [0.12, 1.856, 11.047], [9.16, 6.843, 7.415], [8.917, 5.226, 5.364], [3.043, 1.606, 9.713], [7.795, 7.574, 9.79], [3.354, 1.25, 6.553], [6.888, 8.104, 7.397], [1.2, 6.022, 12.563], [7.098, 3.296, 5.78], [4.581, 2.198, 6.041], [8.854, 0.055, 7.207], [4.018, 0.474, 10.388], [5.754, 0.783, 12.371], [1.863, 7.658, 7.499], [6.762, 5.529, 12.663], [5.707, 7.897, 11.495], [5.601, 0.625, 10.783], [8.114, 7.74, 5.129], [8.616, 1.452, 23.75], [4.535, 9.382, 17.21], [6.539, 5.685, 17.335], [5.807, 1.449, 23.8], [8.617, 4.954, 23.747], [7.162, 8.427, 20.212], [0.877, 3.2, 21.988], [3.372, 8.45, 23.751], [1.036, 9.565, 18.585], [1.474, 2.776, 17.411], [10.14, 6.108, 19.92], [9.911, 10.198, 23.376], [3.075, 4.483, 18.56], [1.515, 3.339, 19.293], [3.367, 1.456, 23.746], [4.861, 6.219, 19.286], [7.244, 1.451, 22.277], [2.311, 4.238, 14.503], [3.408, 6.7, 21.791], [2.356, 8.368, 20.254], [8.623, 8.452, 23.75], [9.999, 4.747, 15.651], [1.799, 7.194, 15.336], [3.364, 4.954, 23.751], [5.806, 4.95, 23.801], [3.402, 3.207, 21.791], [5.01, 4.47, 18.032], [4.661, 6.701, 23.377], [8.478, 5.732, 16.536], [1.996, 4.952, 22.275], [8.079, 3.175, 19.436], [6.785, 6.781, 19.147], [2.912, 6.646, 19.413], [6.127, 3.201, 21.987], [9.914, 6.701, 23.372], [4.932, 6.928, 14.372], [0.58, 9.894, 16.098], [7.366, 1.377, 20.114], [6.311, 0.266, 17.221], [8.653, 3.2, 21.793], [1.003, 7.971, 16.854], [6.749, 10.152, 19.302], [7.244, 4.951, 22.276], [2.773, 10.224, 19.5], [8.656, 10.199, 21.793], [0.558, 4.951, 23.798], [6.13, 3.021, 18.621], [10.119, 0.183, 17.974], [0.557, 1.45, 23.804], [5.813, 8.452, 23.802], [6.13, 10.2, 21.984], [4.656, 3.201, 23.374], [8.748, 6.478, 18.549], [6.82, 8.069, 14.693], [6.132, 6.702, 21.99], [4.664, 10.199, 23.375], [0.88, 10.201, 21.988], [3.407, 10.198, 21.794], [9.379, 7.6, 16.313], [8.657, 6.702, 21.79], [1.605, 5.21, 20.276], [1.999, 8.452, 22.277], [1.993, 1.451, 22.277], [2.034, 1.527, 20.058], [4.7, 3.451, 16.375], [0.883, 6.703, 21.982], [9.747, 1.93, 18.707], [9.907, 3.2, 23.377], [8.882, 5.161, 13.052], [7.249, 8.451, 22.278], [0.564, 8.449, 23.8], [8.188, 3.614, 17.296], [7.766, 9.176, 16.315], [5.554, 7.956, 14.75], [10.063, 2.903, 16.59], [7.372, 4.967, 20.136], [0.888, 6.747, 18.486], [4.282, 5.784, 11.853], [9.058, 0.751, 16.054], [3.234, 0.314, 17.512], [6.36, 8.314, 17.728], [8.549, 9.697, 18.33], [6.512, 2.267, 16.459], [7.438, 5.346, 14.756], [2.872, 2.533, 15.631], [4.872, 8.959, 15.248], [3.135, 7.939, 17.715], [2.95, 6.168, 13.986], [4.765, 9.799, 19.295], [8.217, 8.947, 11.978], [10.049, 4.235, 19.362], [0.344, 4.312, 13.6], [7.747, 5.318, 13.526]]}, "notes_on_the_results": {"known_limit": "Where our DFT code holds a lanthanide's 4f shell in the core, it uses pslibrary's PAW files with an added f projector. That projector was set by agreement with VASP, so a repeat in VASP isn't wholly independent. "}, "run_times": ["melt and quench of 2 cells with the learned potential PET-MAD, 64 runs (165 atoms): 2,733 to 6,020 s each on 4 vCPUs (AMD EPYC).", "r²SCAN relaxation in our DFT code, 126 runs (165 atoms): 150 to 1,183 s each on 16 vCPUs (AMD EPYC, Intel Xeon).", "HSE06 single point in our DFT code, 4 runs (165 atoms): 540 to 1,807 s each on 16 vCPUs (AMD EPYC, Intel Xeon)."]}